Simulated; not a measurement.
{"formula": "RhPt6Cu", "space_group": "P4/mmm", "property": "plasma frequency and Fermi velocity", "method": {"name": "r²SCAN", "program": "The DFT code and BoltzTraP2 26.3.1", "known_error": "In our tests on 28 metals, its plasma frequencies missed the measured ones by 13% in the median and were mostly too high, most of all in the magnets Fe and FeSn, at 1.7 and 2.6 times the measured."}, "notes": ["BoltzTraP2 interpolated the bands from 2754 irreducible k-points. The sums over the Fermi surface are at 300 K, without spin–orbit coupling. The plasma frequency is Drude's, unscreened. All electrons are taken to have one mean free path λ, which isn't calculated. Correlations that make electrons heavier are left out.", "These are the figures of the magnetic order that is given, and can change much with that order.", "The remaining notes are on the crystal's structure and ground state.", "The magnetic orders were compared without spin–orbit coupling, which is strong on Rh, and can change which is lowest.", "r²SCAN can give a metal moments that are too large, or that the real one lacks, and can choose the wrong order."], "structure": {"cell": {"a": 3.895, "c": 7.756}, "sites": [["Rh", "1a", 0, 0, 0], ["Pt", "1c", 0.5, 0.5, 0], ["Pt", "1d", 0.5, 0.5, 0.5], ["Pt", "4i", 0, 0.5, 0.2537], ["Cu", "1b", 0, 0, 0.5]], "relaxed_in": "r²SCAN", "starting_structure": "a calculated one from the Alexandria database"}, "values": {"plasma_frequency_eV": 5.83, "rms_fermi_velocity_1e5_m_per_s": 4.34, "resistivity_times_mean_free_path_1e-16_ohm_m2": 7.21, "lowest_plasma_frequency_eV": 5.08, "highest_plasma_frequency_eV": 6.17, "resistivity_times_mean_free_path_along_best_axis_1e-16_ohm_m2": 6.57, "resistivity_times_mean_free_path_along_worst_axis_1e-16_ohm_m2": 8.97, "spin_polarisation_of_current_percent": 16}, "ground_state": {"method": "r²SCAN", "program": "dft", "energy_above_hull_meV_per_atom": 4, "magnetic_order": "ferromagnetic"}, "notes_on_the_results": {"notes": ["The plasma frequency is 6.17 eV in the ab plane and 5.08 along c, with a root mean square of 5.83.", "The resistivity times λ is 6.57 × 10⁻¹⁶ Ω m² in the ab plane and 8.97 along c, with a harmonic mean of 7.21.", "The mean plasma frequency is 4.45 eV for the majority spin and 3.77 eV for the minority spin, which add in squares. In these sums the two spins have 0.53 and 0.49 states per eV and atom, with root-mean-square velocities of 4.60 and 4.03 × 10⁵ m/s. With one relaxation time, the current's spin polarisation is 16%, in favour of the majority spin."]}, "run_times": {"this_property": ["r²SCAN single point with band energies, 16 runs (8 atoms, 784 k-points, spin-polarised): from 13 s (bands at 72 k-points) to 29 s (bands at 459 k-points) on 16 vCPUs (AMD EPYC), summing to 6.0 min.", "BoltzTraP2, band interpolation and Boltzmann transport, 5 runs (8 atoms, 22 bands): from 15 s (72 irreducible k-points) to 98 s (2,754 irreducible k-points) on 4 vCPUs (AMD EPYC), summing to 3.0 min.", "Together these used 1.8 vCPU-hours."]}}